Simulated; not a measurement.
{"formula": "Pb2AuI7", "space_group": "P-1", "property": "Seebeck coefficient against doping and temperature", "of": {"carriers": "holes"}, "method": {"name": "Boltzmann equation at a constant relaxation time, on r²SCAN's bands with spin–orbit coupling and without rVV10", "program": "The DFT code and BoltzTraP2 26.3.1", "known_error": "In our tests on 18 doped crystals with gaps under 1 eV in r²SCAN, it missed 76 measured coefficients by 24 μV/K in the median, and nine in ten by under 100. Our checks add no k-points between the lines that a note describes, so a value can occasionally be off by several times what they show, above all where many bands cross near an edge, as in a supercell."}, "notes": ["Each mass is that of one parabolic band with as many holes and the same conductivity or Seebeck coefficient. Those are of the holes alone, and count the undoped crystal's own among them.", "The values without an axis are for grains of all orientations side by side. In so low a symmetry the axes are the conductivity's principal ones, which are found anew at each doping and temperature.", "While one sign of carrier conducts, the coefficient depends on how the relaxation time changes with energy, and not on its length. The second set of values has scattering in proportion to the density of states, which in doped crystals missed measurements by more, nearly always falling short, and sometimes had the wrong sign.", "Doping only moves the Fermi level in the static crystal's bands, which is crude at 10²¹ per cm³. Phonon drag and polarons are left out, and whether the crystal can be so doped or so heated isn't calculated.", "The remaining notes are on the crystal's structure and ground state.", "With spin–orbit coupling a gap in r²SCAN+rVV10 is usually too narrow, so it needn't be nearer the real one than the gap without."], "caution": "Some of these results are doubtful; see the notes after them.", "values": {"net_doping_per_cm3": [1e+18, 1e+19, 1e+20, 1e+21], "seebeck_coefficient_microvolt_per_K": {"300 K": [627, 430, 240, 95], "600 K": [688, 530, 334, 152], "900 K": [-225, 338, 375, 186]}, "seebeck_coefficient_with_scattering_by_density_of_states_microvolt_per_K": {"300 K": [558, 360, 170, 50], "600 K": [616, 464, 270, 100], "900 K": [-338, 210, 321, 141]}, "seebeck_coefficient_by_axis_microvolt_per_K": {"best conducting": {"300 K": [601, 403, 212, 83], "600 K": [635, 507, 312, 137], "900 K": [-440, 120, 357, 174]}, "second": {"300 K": [635, 437, 247, 111], "600 K": [731, 540, 344, 162], "900 K": [430, 540, 385, 191]}, "third": {"300 K": [700, 502, 307, 95], "600 K": [732, 558, 359, 160], "900 K": [573, 548, 390, 196]}}, "conductivity_over_relaxation_time_1e18_per_ohm_m_s": {"300 K": [0.015, 0.15, 1.4, 10], "600 K": [0.011, 0.1, 1.0, 8.7], "900 K": [0.088, 0.11, 0.81, 7.2]}, "conductivity_over_relaxation_time_by_axis_1e18_per_ohm_m_s": {"best conducting": {"300 K": [0.025, 0.25, 2.2, 12], "600 K": [0.015, 0.14, 1.3, 10], "900 K": [0.2, 0.16, 0.98, 8.3]}, "second": {"300 K": [0.013, 0.13, 1.2, 9.3], "600 K": [0.0096, 0.094, 0.93, 8.2], "900 K": [0.033, 0.085, 0.76, 7.0]}, "third": {"300 K": [0.0078, 0.078, 0.81, 8.4], "600 K": [0.0082, 0.08, 0.8, 7.5], "900 K": [0.028, 0.08, 0.69, 6.4]}}, "undoped_seebeck_coefficient_microvolt_per_K": {"600 K": -431, "900 K": -302}, "undoped_seebeck_coefficient_with_scattering_by_density_of_states_microvolt_per_K": {"600 K": -495, "900 K": -394}, "undoped_seebeck_coefficient_by_axis_microvolt_per_K": {"best conducting": {"600 K": -667, "900 K": -477}, "second": {"600 K": 465, "900 K": 369}, "third": {"600 K": 709, "900 K": 550}}, "undoped_conductivity_over_relaxation_time_1e18_per_ohm_m_s": {"600 K": 0.0036, "900 K": 0.095}, "undoped_conductivity_over_relaxation_time_by_axis_1e18_per_ohm_m_s": {"best conducting": {"600 K": 0.0087, "900 K": 0.23}, "second": {"600 K": 0.0012, "900 K": 0.03}, "third": {"600 K": 0.0009, "900 K": 0.024}}, "undoped_carriers_of_each_sign_per_cm3": {"600 K": 8.8e+16, "900 K": 2.8e+18}, "fermi_level_below_the_valence_band_top_eV": {"300 K": [-0.13, -0.07, 0.0, 0.09], "600 K": [-0.32, -0.2, -0.08, 0.06], "900 K": [-0.44, -0.35, -0.18, 0.02]}, "conductivity_mass_in_electron_masses": {"300 K": [1.8, 1.9, 2.0, 2.8], "600 K": [2.7, 2.7, 2.8, 3.3], "900 K": [3.4, 3.4, 3.5, 3.9]}, "seebeck_mass_in_electron_masses": {"300 K": [2.8, 2.8, 2.9, 3.4], "600 K": [3.1, 3.1, 3.1, 3.1], "900 K": [2.9, 2.9, 2.9, 2.8]}, "highest_power_factor_over_relaxation_time_1e10_W_per_m_K2_s": {"300 K": 10, "600 K": 20, "900 K": 25}, "doping_at_that_power_factor_per_cm3": {"300 K": 4e+20, "600 K": 8e+20, "900 K": 1e+21}, "seebeck_coefficient_at_that_power_factor_microvolt_per_K": {"300 K": 146, "600 K": 172, "900 K": 186}, "gap_of_these_bands_eV": 0.88}, "structure": {"cell": {"a": 4.53, "b": 7.454, "c": 12.251, "alpha": 76.01, "beta": 84.22, "gamma": 73.19}, "sites": [["Pb", "2i", 0.3413, 0.2267, 0.6415], ["Au", "1a", 0, 0, 0], ["I", "1b", 0, 0, 0.5], ["I", "2i", 0.0197, 0.8997, 0.8045], ["I", "2i", 0.2367, 0.2904, 0.9049], ["I", "2i", 0.3007, 0.4634, 0.3629]], "relaxed_in": "r²SCAN+rVV10", "starting_structure": "a calculated one from the Open Quantum Materials Database"}, "ground_state": {"method": "r²SCAN+rVV10", "program": "dft", "energy_above_hull_meV_per_atom": 0, "magnetic_order": "none"}, "notes_on_the_results": {"notes": ["The undoped crystal's own electrons and holes change the coefficient by 10 μV/K or more up to 10¹⁸ per cm³ at 600 K and up to 10¹⁹ at 900 K, and the second set's often at heavier doping and lower temperature too. Those values, of which some even have their sign reversed, hang on the gap, and on giving electrons and holes the same relaxation time. r²SCAN usually makes a gap too narrow. HSE06 gives these bands a gap of 1.29 eV.", "The bands have a gap of 0.88 eV, against a gap of 0.99 eV without spin–orbit coupling.", "Within 0.3 eV of their top, the valence bands have maxima at Γ (one valley), at the zone-boundary point k = (0.5, 0, 0) (one valley, 0.08 eV lower), at a point near k = (0.07, 0.1, −0.31) (2 valleys, 0.13 eV lower), at the zone-boundary point k = (0, 0.5, 0) (one valley, 0.17 eV lower) and further off at other points. Here k is in the reciprocal axes of the conventional cell. Valleys with a barrier of under 15 meV between them count as one. Where two bands cross, the interpolation can make the crossing look like a valley.", "The sums count the calculated bands' states within 1.2 eV of the band edges, with BoltzTraP2's limit on the Fermi function's argument (fd._FD_XMAX) set to 60. For the second set, our script finds the mean squared velocity at each energy in bins of 0.005 meV, on up to eight randomly shifted k-meshes.", "BoltzTraP2 interpolated the bands from 2,068 k-points that symmetry leaves distinct, and misses further points near the edges by about 1 meV. The crystal's lattice planes lie up to 11.9 Å apart, so each k-point near a band edge was put on a line of 12 across the zone, at right angles to those planes. As a check, the sums were repeated with lines of half as many, and with a Fourier series that is smoother from one line to the next, each time with other random shifts. That changes the given tables of Seebeck coefficients and conductivities by 3% or less, with a coefficient's size taken as at least 86 μV/K and at most 500.", "The undoped values hang on the gap, and the coefficient above all on the assumption that electrons and holes have the same relaxation time. At 600 K they hold only for a perfect crystal, since a real one's defects can outnumber so few carriers. At 300 K so few carriers cross the gap that they aren't given.", "The highest power factor is sought among the dopings of 10¹⁷ to 10²¹ per cm³ that give the coefficient the carriers' own sign, and leave the Fermi level within 0.5 eV of the gap. At 900 K it is still rising at one of those limits.", "The remaining notes are on the crystal's structure and ground state.", "In our tests on compounds of Rh, Ir, Pd, Pt or Au with oxygen or a halogen, so narrow a gap in r²SCAN+rVV10 was typically 45 to 65% narrower than HSE06's, which may itself be too wide."]}, "run_times": {"this_property": ["r²SCAN single point (10 atoms, 30 k-points): 17 s on 4 vCPUs (AMD EPYC).", "r²SCAN single point (10 atoms, 120 k-points): 14 s on 16 vCPUs (AMD EPYC).", "r²SCAN single point with band energies, 2 runs (10 atoms, 30 k-points): 16 s (bands at 98 k-points) and 21 s (bands at 131 k-points) on 16 vCPUs (AMD EPYC).", "r²SCAN+SOC single point with band energies, 5 runs (10 atoms, 30 k-points): from 38 s (bands at 132 k-points) to 67 s (bands at 154 k-points) on 16 vCPUs, summing to 4.4 min.", "r²SCAN+SOC single point with band energies, 7 runs (10 atoms, 30 k-points): from 2.0 min to 3.8 min (both of those: bands at 212 k-points) on 16 vCPUs (Intel Xeon), summing to 23 min.", "BoltzTraP2, band interpolation and Boltzmann transport, 3 runs (10 atoms, 10 bands): from 22 s to 51 s (both of those: 2,068 irreducible k-points) on 4 vCPUs (AMD EPYC), summing to 96 s.", "BoltzTraP2, band interpolation and search for valleys (10 atoms, 10 bands, 593 irreducible k-points): 7 s on 4 vCPUs (AMD EPYC).", "Together these used 7.6 vCPU-hours."]}}